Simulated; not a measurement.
{"formula": "C12H12NaO12Y", "space_group": "C222_1", "property": "electric field gradients and quadrupole couplings", "method": {"name": "r²SCAN+rVV10", "program": "dft", "known_error": "In our tests on 74 crystals, 83 quadrupole couplings of various elements lay typically 10% from the measured ones, and within 25% four times in five, though small ones can be far off."}, "notes": ["The gradients are for atoms at rest. Vzz is the tensor's principal value of largest size. A coupling is the size of eQVzz/h, for the isotope's tabulated quadrupole moment Q (Stone, IAEA, INDC(NDS)-0833, 2021). A site's number counts its element's sites in the structure's order.", "Our tests had no ²H. Where water or a CH₃, NH₃ or NH₄ group turns, a measured coupling is an average, and can be far smaller.", "The remaining notes are on the crystal's structure and ground state.", "The gap in r²SCAN+rVV10 is typically 20 to 30% too narrow, by our tests."], "caution": "Some of these results are doubtful; see the notes after them.", "values": {"sites": {"Na": {"Vzz_1e21_V_per_m2": -0.66, "asymmetry": 0.28, "Vzz_axis": "at 43° to its shortest bond (to O)", "isotope": "23Na", "quadrupole_coupling_size_MHz": 1.65, "highest_NQR_line_MHz": 0.837}, "Y": {"Vzz_1e21_V_per_m2": -3.58, "asymmetry": 0.8}, "H1": {"Vzz_1e21_V_per_m2": 4.07, "asymmetry": 0.12, "isotope": "2H", "quadrupole_coupling_size_MHz": 0.281, "highest_NQR_line_MHz": 0.219}, "H2": {"Vzz_1e21_V_per_m2": 3.8, "asymmetry": 0.13, "isotope": "2H", "quadrupole_coupling_size_MHz": 0.262, "highest_NQR_line_MHz": 0.205}, "H3": {"Vzz_1e21_V_per_m2": 2.42, "asymmetry": 0.2, "isotope": "2H", "quadrupole_coupling_size_MHz": 0.167, "highest_NQR_line_MHz": 0.134}, "H4": {"Vzz_1e21_V_per_m2": 2.87, "asymmetry": 0.06, "isotope": "2H", "quadrupole_coupling_size_MHz": 0.198, "highest_NQR_line_MHz": 0.152}, "H5": {"Vzz_1e21_V_per_m2": 2.91, "asymmetry": 0.06, "isotope": "2H", "quadrupole_coupling_size_MHz": 0.201, "highest_NQR_line_MHz": 0.154}, "H6": {"Vzz_1e21_V_per_m2": 2.5, "asymmetry": 0.07, "isotope": "2H", "quadrupole_coupling_size_MHz": 0.173, "highest_NQR_line_MHz": 0.133}, "C1": {"Vzz_1e21_V_per_m2": 3.99, "asymmetry": 0.42}, "C2": {"Vzz_1e21_V_per_m2": 2.59, "asymmetry": 0.54}, "C3": {"Vzz_1e21_V_per_m2": 2.48, "asymmetry": 0.56}, "C4": {"Vzz_1e21_V_per_m2": 3.91, "asymmetry": 0.43}, "C5": {"Vzz_1e21_V_per_m2": 3.69, "asymmetry": 0.38}, "C6": {"Vzz_1e21_V_per_m2": 4.13, "asymmetry": 0.34}, "C7": {"Vzz_1e21_V_per_m2": 3.21, "asymmetry": 0.12}, "C8": {"Vzz_1e21_V_per_m2": 3.44, "asymmetry": 0.1}, "O1": {"Vzz_1e21_V_per_m2": -14.6, "asymmetry": 0.85, "isotope": "17O", "quadrupole_coupling_size_MHz": 9.02, "highest_NQR_line_MHz": 2.45}, "O2": {"Vzz_1e21_V_per_m2": -12.8, "asymmetry": 0.41, "isotope": "17O", "quadrupole_coupling_size_MHz": 7.95, "highest_NQR_line_MHz": 2.31}, "O3": {"Vzz_1e21_V_per_m2": -15.7, "asymmetry": 0.9, "isotope": "17O", "quadrupole_coupling_size_MHz": 9.72, "highest_NQR_line_MHz": 2.61}, "O4": {"Vzz_1e21_V_per_m2": -12.5, "asymmetry": 0.63, "isotope": "17O", "quadrupole_coupling_size_MHz": 7.73, "highest_NQR_line_MHz": 2.17}, "O5": {"Vzz_1e21_V_per_m2": -11.3, "asymmetry": 0.72, "isotope": "17O", "quadrupole_coupling_size_MHz": 6.97, "highest_NQR_line_MHz": 1.93}, "O6": {"Vzz_1e21_V_per_m2": -12.4, "asymmetry": 0.74, "isotope": "17O", "quadrupole_coupling_size_MHz": 7.71, "highest_NQR_line_MHz": 2.13}}}, "structure": {"cell": {"a": 6.786, "b": 30.297, "c": 7.394}, "sites": [["Na", "4b", 0, 0.1416, 0.25], ["Y", "4b", 0, 0.6955, 0.25], ["H", "8c", 0.12, 0.1038, 0.5959], ["H", "8c", 0.1082, 0.0985, 0.912], ["H", "8c", 0.1107, 0.3496, 0.3831], ["H", "8c", 0.1846, 0.0515, 0.2426], ["H", "8c", 0.1847, 0.0306, 0.7616], ["H", "8c", 0.2229, 0.2913, 0.2285], ["C", "4b", 0, 0.4152, 0.25], ["C", "4b", 0, 0.4644, 0.25], ["C", "4b", 0, 0.5561, 0.25], ["C", "4b", 0, 0.605, 0.25], ["C", "8c", 0.0917, 0.2865, 0.3121], ["C", "8c", 0.1084, 0.2431, 0.4128], ["C", "8c", 0.178, 0.4875, 0.2563], ["C", "8c", 0.1784, 0.4668, 0.7454], ["O", "8c", 0.0097, 0.1007, 0.5139], ["O", "8c", 0.043, 0.2419, 0.5707], ["O", "8c", 0.0775, 0.3207, 0.443], ["O", "8c", 0.1595, 0.3949, 0.2837], ["O", "8c", 0.1617, 0.3739, 0.7539], ["O", "8c", 0.1831, 0.2104, 0.3316]], "relaxed_in": "r²SCAN+rVV10", "starting_structure": "a measured one from the Crystallography Open Database"}, "ground_state": {"method": "r²SCAN+rVV10", "program": "dft", "energy_above_hull_meV_per_atom": 133, "magnetic_order": "none"}, "notes_on_the_results": {"notes": ["Where the asymmetry is near 1, Vzz's sign and axis say little."]}, "run_times": {"this_property": ["r²SCAN+rVV10 single point with electric field gradients (76 atoms, 60 k-points): 44 s on 16 vCPUs (AMD EPYC)."]}}